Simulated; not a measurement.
{"formula": "Cr2Pd2C", "space_group": "R-3m", "property": "altermagnetism and spin splitting", "method": {"name": "r²SCAN", "program": "dft", "known_error": "Its classing of a given order agreed with a second analysis for all 137 antiferromagnets in our tests, so it is as sure as the calculated order and structure."}, "notes": ["The remaining notes are on the crystal's structure and ground state.", "r²SCAN puts the magnetic metals Cr, Fe and Co too low in energy beside many of their compounds, so one that has been made can seem unstable, most of all where that element is among its competing phases.", "r²SCAN can give a metal moments that are too large, or that the real one lacks, and can choose the wrong order."], "caution": "The crystal's structure or ground state is in some doubt; see the notes after the results.", "values": {"is_altermagnet": false, "largest_spin_moment_within_a_sphere_μB": 1.89}, "structure": {"cell": {"a": 2.848, "c": 26.15}, "sites": [["Cr", "6c", 0, 0, 0.3759], ["Pd", "6c", 0, 0, 0.1227], ["C", "3a", 0, 0, 0]], "relaxed_in": "r²SCAN", "starting_structure": "a calculated one, made by putting other elements into a structure from the Materials Project or the Crystallography Open Database and relaxing it with the learned potential PET-OMat"}, "ground_state": {"method": "r²SCAN", "program": "dft", "energy_above_hull_meV_per_atom": 100, "magnetic_order": "antiferromagnetic"}, "notes_on_the_results": {"notes": ["In the calculated order, spins are opposed in 1/3 of the Cr–Cr pairs at 2.77 Å and in 1/3 at 2.85 Å. The real crystal's pattern can be another.", "It isn't an altermagnet, since a translation takes one spin's atoms to the other's, which makes the two spins' bands the same at every k-point. None of the orders that were searched is one.", "The remaining notes are on the crystal's structure and ground state.", "In its magnetic order, a distortion strains the crystal by up to 1.1% and shifts atoms by up to 0.08 Å, which is averaged out in the structure that is given."]}}